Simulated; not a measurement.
{"formula": "Cu2CdGeTeSe3", "space_group": "Cm", "property": "point defect", "of": {"defect": "Se on Te's site"}, "method": {"name": "r²SCAN+rVV10 supercell at one k-point, searched from several starting structures in PBEsol, corrected for its size, and set against HSE06's band edges", "program": "VASP 6.6.1, with our DFT code for the band edges and the permittivity, and pydefect 0.10.1 for the correction"}, "notes": ["An electron that might trap itself beside it wasn't sought. Only the nearest neighbours are listed, so longer bonds may be left out.", "The remaining notes are on the crystal's structure and ground state.", "The ground state's two gaps alone don't show whether spin–orbit coupling has inverted the bands.", "r²SCAN+rVV10 puts Cu's and Ag's filled d levels too high, so such a compound's gap is typically 0.6 to 1.1 eV too narrow, and can close."], "caution": "Some of these results are doubtful; see the notes after them.", "structure": {"cell": {"a": 8.29, "b": 8.259, "c": 6.937, "beta": 125.91}, "sites": [["Cu", "4b", 0, 0.2365, 0], ["Cd", "2a", 0.4921, 0, 0.4749], ["Ge", "2a", 0.978, 0, 0.4824], ["Te", "2a", 0.3632, 0, 0.7678], ["Se", "2a", 0.8868, 0, 0.7536], ["Se", "4b", 0.3545, 0.2704, 0.2157]], "relaxed_in": "r²SCAN+rVV10", "starting_structure": "a calculated one from the Open Quantum Materials Database"}, "values": {"host_band_gap_eV": 0.8, "stable_charges": [0], "transition_levels": [], "formation_energy_with_fermi_level_at_valence_band_top_eV": {"0": -0.08}, "formation_energy_with_fermi_level_in_mid_gap_eV": -0.08, "growth_for_these_energies": {"favours_the_defect": "most", "chemical_potentials_from_elements_at_0_K_eV": {"Se": -0.37, "Te": 0.0}, "in_equilibrium_with": ["the phases into which the crystal would decompose, in its place", "solid GeTe from Alexandria", "solid Cu₅Ge₂Se₇ (structure by analogy)", "solid Cu₃GeTe₄ (structure by analogy)"]}}, "ground_state": {"method": "r²SCAN+rVV10", "program": "our DFT code", "energy_above_hull_meV_per_atom": 17, "magnetic_order": "none"}, "notes_on_the_results": {"notes": ["Charges from +2 to −2 were calculated, in a supercell of 48 atoms whose images lie 10.8 Å apart. There, at one mean-value k-point, away from Γ, VASP relaxed 15 defect structures with PBEsol, and then, with r²SCAN+rVV10, the best at each charge that the defect held. A relaxation stops, often at its first step in the second functional, once it is predicted to gain under 4 meV more in the first or 8 meV in the second, and that gain is counted. One that runs out of steps may have up to 50 meV left. The size correction (after Kumagai and Oba) uses a static permittivity of 12.7 to 13.5 by axis, from our DFT code's perturbation theory with r²SCAN. That functional gives this crystal a direct gap of only 0.16 eV, so the permittivity is a rough one, from a coarse k-mesh that avoids the points of high symmetry.", "Aligned by the mean electrostatic potential, HSE06's valence-band top lies 0.48 eV below r²SCAN+rVV10's, and its conduction-band bottom 0.17 eV above r²SCAN+rVV10's, whose gap is 0.15 eV with the supercell's settings. These values leave out spin–orbit coupling, which narrows the ground state's gap by 0.07 eV. Unless it is said below, a deep level stays put while those edges move, so its depth changes by that edge's shift.", "The defect is neutral at every Fermi level, with no level in the gap.", "At a charge of 0, it has 2 Cu at 2.42 Å, 1 Ge at 2.42 Å and 1 Cd at 2.66 Å, where Te had 2 Cu at 2.54 Å, 1 Ge at 2.59 Å and 1 Cd at 2.80 Å.", "These energies put the crystal 17 meV per atom above its competing phases of other formulas, which is within the functional's error, so it is taken as level with them, which narrows the chemical potentials' range or fixes them.", "With the Fermi level at the valence-band top, the formation energy is 3.10 eV at a charge of −2. By these runs that charge is never stable, and in a larger cell the defect may not keep it.", "When neutral it costs about nothing, so it mixes freely with the host."], "on_the_method": {"known_error": "This sort of defect wasn't checked systematically, but donors' levels deeper than 0.1 eV were 0.4 eV from measured ones on average, and anion vacancies' 0.6 eV; formation energies were 0.5 eV off for Schottky and Frenkel pairs, nearly all in halides, and a like calculation of neutral oxygen vacancies was 0.8 eV off."}}, "run_times": {"this_property": ["Our DFT code, r²SCAN single point, 2 runs (8 atoms): 12 s (60 k-points) and 26 s (200 k-points) on 4 vCPUs (AMD EPYC).", "Our DFT code, r²SCAN single point with band energies (8 atoms, 128 k-points, bands at 172 k-points): 19 s on 16 vCPUs (AMD EPYC).", "Our DFT code, r²SCAN single point with band energies (8 atoms, 128 k-points, bands at 15 k-points): 20 s on 4 vCPUs (AMD EPYC).", "Our DFT code, HSE06 single point with band energies, 2 runs (8 atoms, 75 k-points): 2.6 min (bands at 5 k-points) and 2.8 min (bands at 3 k-points) on 16 vCPUs (AMD EPYC).", "Our DFT code, HSE06 single point (8 atoms, 75 k-points): 73 s on 16 vCPUs (AMD EPYC).", "Our DFT code, r²SCAN single point with band energies (8 atoms, 100 k-points, bands at 4 k-points): 16 s on 4 vCPUs (AMD EPYC).", "Our DFT code, r²SCAN DFPT permittivity and Born charges with their ground state (8 atoms, 45 k-points): 3.2 min on 16 vCPUs (AMD EPYC).", "Our DFT code, r²SCAN DFPT Γ-point phonons with their ground state (8 atoms, 45 k-points): 16 min on 16 vCPUs (AMD EPYC).", "pydefect, finite-size charge corrections, 13 runs: 2 s each on 4 vCPUs (AMD EPYC), summing to 26 s.", "Its runs, timed or not, include those on the perfect crystal, and any on an element, but not those behind its hull of competing phases."]}}